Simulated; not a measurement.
{"formula": "CaLa2O2", "space_group": "I4/mmm", "property": "relaxed structure and formation energy", "method": {"name": "r²SCAN+rVV10", "program": "dft", "known_error": "On compounds with a large volume per atom in our tests, it missed measured formation enthalpies by 0.06 eV per atom and volumes by 1.7% on average. Its competing phases and elements may have used any of our builds. Put on one zero, their energies agreed within 0.13 meV per atom in nine of ten, but about one magnetic run in fifty ended in another state."}, "notes": ["A learned potential took the relaxation's first steps, and DFT finished it. No distortion of lower symmetry was looked for, except any that an order of spins or orbitals brings, so the crystal may be unstable against one.", "The hull is built from a list of measured and predicted phases of these elements, in the same method. Most of those were relaxed by a learned potential and then loosely by DFT, which in a few left the potential's cell as it was.", "The states at the Fermi level are averaged over about 0.1 eV.", "The formation energy is relative to fcc Ca, double hcp La and O₂ molecules.", "Our list of phases has no other structure of this formula, so none was compared.", "Without a U, r²SCAN+rVV10 can turn an insulating oxide or halide with moments into a metal.", "r²SCAN+rVV10 can give a metal moments that are too large, or that the real one lacks, and can choose the wrong order."], "structure": {"cell": {"a": 4.146, "c": 17.468}, "sites": [["Ca", "2a", 0, 0, 0], ["La", "4e", 0, 0, 0.3165], ["O", "4d", 0, 0.5, 0.25]], "relaxed_in": "r²SCAN+rVV10", "before_relaxation": {"source": "a calculated one from the Alexandria database", "space_group": "I4/mmm", "cell": {"a": 4.164, "c": 17.627}, "sites": [["Ca", "2a", 0, 0, 0], ["La", "4e", 0, 0, 0.3157], ["O", "4d", 0, 0.5, 0.25]]}}, "values": {"formation_energy_eV_per_atom": -2.441, "energy_above_hull_meV_per_atom": 123, "cohesive_energy_eV_per_atom": 5.72, "band_gap_eV": 0.0, "states_at_fermi_level_per_eV_per_atom": 0.51, "unenhanced_sommerfeld_coefficient_mJ_per_K2_per_mol_of_atoms": 1.21, "density_g_per_cm3": 3.87, "volume_Å3_per_atom": 30.03, "magnetic_order": "ferromagnetic", "kind_of_order_is_decided_in_this_method": true, "net_moment_μB_per_formula_unit": 1.15, "dimensions_of_bonding": 3, "is_polar": false, "nearest_neighbours_Å": {"La–O": 2.38, "Ca–Ca": 4.15}, "neighbours": {"Ca": "4 Ca at 4.15 Å and 8 La at 4.34 Å", "La": "4 O at 2.38 Å, 8 La (4 at 3.74 and 4 at 4.15 Å) and 4 Ca at 4.34 Å", "O": "4 La at 2.38 Å"}, "lowest_mixture_of_other_formulas": [{"formula": "CaO", "space_group": "Fm-3m", "share_of_atoms": 0.4, "formation_energy_eV_per_atom": -3.28, "structure_is_from": "the Materials Project"}, {"formula": "LaO", "space_group": "Fm-3m", "share_of_atoms": 0.4, "formation_energy_eV_per_atom": -3.13, "structure_is_from": "the Materials Project"}, {"formula": "La", "share_of_atoms": 0.2}], "energy_above_that_mixture_meV_per_atom": 123}, "notes_on_the_results": {"notes": ["Through its 4 O, La shares edges with 4 La, and corners with 4 La (La–O–La 122°). That count leaves out Ca."]}, "run_times": {"relaxation_and_ground_state": ["The learned potential PET-MAD, first guess at the structure, which DFT may not use (5 atoms): 13 s on 4 vCPUs (AMD EPYC).", "r²SCAN+rVV10 single point, 9 runs: from 4 s (5 atoms, 243 k-points, light settings) to 51 s (10 atoms, 100 k-points, spin-polarised, light settings) on 4 vCPUs, summing to 2.0 min.", "r²SCAN+rVV10 relaxation, 4 runs (5 atoms): from 15 s (243 k-points, 7 steps) to 29 s (576 k-points, spin-polarised, 2 steps) on 4 vCPUs, summing to 85 s.", "r²SCAN+rVV10 relaxation (5 atoms, 576 k-points, spin-polarised, 6 steps): 11 s on 16 vCPUs (AMD EPYC).", "r²SCAN+rVV10 relaxation, 2 runs (10 atoms, spin-polarised): 4 s (288 k-points, 2 steps) and 5 s (135 k-points, 7 steps) on one H100 GPU.", "r²SCAN+rVV10 single point with band energies (5 atoms, 576 k-points, bands at 157 k-points, spin-polarised): 41 s on 4 vCPUs (Intel Xeon).", "Together these used 20 vCPU-minutes and 9 s of an H100."]}}